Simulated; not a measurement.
{"formula": "TaBe3", "space_group": "R-3m", "property": "optical response and colour of a metal", "method": {"name": "r²SCAN", "program": "dft", "known_error": "In our tests on 21 metals, its reflectance near 633 nm missed the measured one by 4 percentage points in the median, but by 19 to 28 in copper, TiN and AuAl₂, and in an earlier test by 38 in VN."}, "notes": ["The spectrum is that of independent particles, without local fields or spin–orbit coupling. The free electrons' damping isn't calculated, but taken as 0.1 eV. The transitions between bands are smeared by 0.1 eV, and their lifetimes, which would smooth peaks and dips, are left out.", "A reflectance is a flat surface's at normal incidence, and the colour is that of its mirror reflection in daylight. They and ε are means over polarisations. The film is free-standing and has that mean ε, and the sunlight is AM1.5G. The sphere is far smaller than the wavelength, and a value for a range is a mean over photon energy. The dip is the lowest clear local minimum from 390 to 750 nm, and its place is only rough.", "The lowest plasmon is taken as the first energy at which ε₁ rises through zero with an ε₂ under 2, or under 5 if that zero is sharp. The strongest peak of energy loss can lie far higher. Over 8 eV ε₁ often grazes zero, so the plasmon can be many eV wide, and another zero could have counted. Its energy hasn't been tested against measurement."], "values": {"unscreened_plasma_energy_of_free_electrons_eV": 3.58, "least_unscreened_plasma_energy_over_polarisations_eV": 3.26, "polarisation_of_plasmon_and_onset": "across c", "lowest_plasmon_eV": 20.96, "interband_onset_eV": null, "reflectance_percent": {"450 nm": 47, "550 nm": 49, "633 nm": 54, "650 nm": 55}, "permittivity_at_633_nm": {"ε1": -0.23, "ε2": 20}, "dip_in_reflectance": {"wavelength_nm": 430, "reflectance_percent": 46}, "interband_ε2": {"0.5 eV": 48, "0.75 eV": 49, "1 eV": 40, "1.25 eV": 30, "1.5 eV": 30, "2 eV": 20, "3 eV": 17, "5 eV": 9.2}, "plasmonic_quality_−ε1/ε2_at_633_nm": 0.01, "colour_CIELAB": {"L*": 76, "a*": 3, "b*": 3, "C*": 4}, "sunlight_absorbed_by_an_opaque_piece_percent": 44, "daylight_through_a_10_nm_film_percent": 25, "width_of_hyperbolic_range_eV": 0.0, "absorption_of_a_small_sphere_in_water_um2_per_um3": {"400 to 700 nm": 13, "700 to 1350 nm": 4.7}, "mean_interband_ε2_from_800_to_2500_nm": 39}, "structure": {"cell": {"a": 4.546, "c": 20.87}, "sites": [["Ta", "3a", 0, 0, 0], ["Ta", "6c", 0, 0, 0.1401], ["Be", "3b", 0, 0, 0.5], ["Be", "6c", 0, 0, 0.3345], ["Be", "18h", 0.1635, 0.8365, 0.2521]], "relaxed_in": "r²SCAN", "starting_structure": "a calculated one from the Materials Project"}, "ground_state": {"method": "r²SCAN", "program": "dft", "energy_above_hull_meV_per_atom": 0, "magnetic_order": "none"}, "notes_on_the_results": {"notes": ["The free electrons' plasma energy is 3.58 eV (3.7 across c and 3.3 along c). The plasmon is given for light polarised across c, where the crystal conducts best. That polarisation's ε₁ first rises through zero at 0.55 eV, but with an ε₂ of 55 that is too damped to count as a plasmon. The lowest zero that is sharp, or has little loss, is the plasmon at 20.96 eV.", "For light polarised across c, the ε₂ of the transitions between bands is already over 1 at 0.3 eV, the lowest energy that is looked at, so no onset is given. A clear window, in which it stays under 1 just above the plasmon, is looked for only where the plasmon lies under 5 eV.", "At 633 nm, by axis, ε is 0.62 + 19i across c and −1.9 + 23i along c. Depending on the polarisation, it reflects 52% across c and 58% along c, a contrast of 5 points by the unrounded values.", "The absorption of a small sphere of it in water has no strong, clear peak between 0.5 and 5 eV, but rises to 58 μm² per μm³ by 5 eV. The sphere's plasmon needs ε₁ near −3.5 and a small ε₂.", "From 1.72 eV to 2.33 eV, ε₁ is negative for one polarisation and positive for another, and that is the widest of several such stretches. But to count as hyperbolic it has to be larger in size than ε₂ in both, and no such range is 0.05 eV wide. Within that stretch it comes nearest at 1.84 eV, where ε is 1.2 + 20i across c and −4.1 + 27i along c."]}, "run_times": {"this_property": ["r²SCAN single point with independent-particle optics (12 atoms, 500 k-points, 58 empty bands): 7.3 min on 4 vCPUs (AMD EPYC)."]}}